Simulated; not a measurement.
{"material": "amorphous SiO₂/largely crystalline HfO₂ with an oxide layer of 75% Sr and 25% Li", "family": "dipole layers between amorphous silica and largely crystalline hafnia", "design": {"dopant": "Sr", "codopant": "Li", "share": 25}, "added_cations_1e14_per_cm2": {"Li": 1.81, "Sr": 5.44}, "method": "Learned potentials made this structure. NEP89 quenched the two films, and PET-MAD relaxed them, and then, with every mass set to 25 u, melted the middle of the stack at 5000 K, held it at 3200 K for 4.5 ps, cooled it to 1400 K in 9 ps and then to 100 K, and relaxed it. r²SCAN at 500 eV (PAW, Γ point, dipole correction) then relaxed it for up to 12 steps, towards 0.12 eV/Å. Atoms tagged 0 stayed where the potentials put them, and those tagged 2 moved as one body. The undoped stacks' and crystalline oxides' values were calculated beforehand in the DFT code, with the same PAW files. A threshold shift is the vacuum step of a blank, which is the same stack with a layer of HfO₂, less this stack's.", "check_against_measurements": "This method missed its check: for six elements, differences between mean shifts were 0.32 V off, where 0.25 was allowed and predicting no change gives 0.44. That supports a large change's direction, and not its size. The other quantities are unchecked. No measured shift was compared for Li. Measured with Sr alone, in other stacks: the most negative of five caps of unknown dose (Kirsch et al., Applied Physics Letters, 2008), whose shifts were 0.25 to 0.6 V in size (Sivasubramani et al., VLSI Symposium 2007).", "limits": "There is no silicon channel, gate metal or fixed charge, and the layer was put at the interface by hand. The potentials have no explicit long-range electrostatics. PET-MAD's energies favour large dipoles more than r²SCAN's do, so it probably exaggerates differences between layers. The slab's free faces can set its gap. The melt's height is fixed by an assumed volume for each oxide, which the added thickness mostly repeats.", "note": "This is one small glass. Its step scatters from glass to glass by 0.6 to 1.2 V, depending on the layer, so only the mean of many is a prediction. A state's shares are as the DFT code divides it among the atoms, and another division would give other shares.", "zero_of_the_shifts": "The blank only adds HfO₂ to HfO₂, which should shift nothing, yet its vacuum step lies 0.26 ± 0.05 V from that of the stack with no layer, for an unknown cause. So the zero of these shifts is unsure by about that much, and those from the blank were mostly more negative than the measured ones.", "threshold_shift_of_all_cells_V": {"mean": -1.219, "standard_error": 0.075, "cells": 128, "mean_from_the_stack_with_no_layer": -0.954}, "r2SCAN": {"vacuum_step_hafnia_less_silica_eV": 0.309, "slab_gap_eV": 3.956, "highest_filled_state_shares": {"Si": 0.01, "O": 0.95, "Hf": 0.03, "Li": 0.0, "Sr": 0.01}, "lowest_empty_state_shares": {"Si": 0.22, "O": 0.7, "Hf": 0.01, "Li": 0.0, "Sr": 0.07}, "threshold_shift_V": -1.788, "largest_force_left_eV_per_angstrom": 0.091, "dopants": {"Li": {"effective_coordination_number": 2.83, "oxygen_bond_angstrom": 1.938, "share_of_its_oxygens_on_Si": 0.83, "share_of_its_oxygens_on_Hf": 0.67}, "Sr": {"effective_coordination_number": 5.09, "oxygen_bond_angstrom": 2.516, "share_of_its_oxygens_on_Si": 0.65, "share_of_its_oxygens_on_Hf": 0.48}}, "Si_O_Si_bridges": 42, "oxygens_on_one_Si": 12, "O_O_bonds": 0}, "structure_from_the_learned_potentials": {"cell_angstrom": [10.5, 10.5, 29.0], "elements": "Si O Si O O O O O O Si O O Si O O O Si O O O Si O O O Si O O O O O Si O Si Si Si Si Si Si O O O O O Si Si O O O Si O O Si O Si Si O O Si O Si O O O O Si O O O O O Si O O Hf O O O O O O O O Hf Hf O Hf O O Hf O O O O O O O O O Hf Hf Hf Hf Hf Hf Hf O Hf O O O O O Hf Hf Hf Hf O O O Hf O O O Hf O O O Hf O O O O O Hf Hf O O O O Hf O Hf O O Li O O Sr O O Sr O Sr Sr O O Li Sr Sr", "tags": "001010011000010001111111000001010000111000110110110101100110010001101110211221221112112121212112221212111221111211212211222211222212122112121221111111111111111", "positions_angstrom": [[4.132, 8.754, 6.051], [2.688, 8.373, 5.349], [9.341, 1.694, 11.829], [7.721, 10.191, 6.412], [0.017, 0.496, 11.68], [3.812, 10.216, 6.659], [1.936, 1.716, 6.169], [3.942, 3.002, 10.367], [5.493, 1.3, 9.824], [5.612, 3.394, 6.763], [0.353, 2.418, 8.259], [10.269, 0.332, 6.765], [8.254, 7.881, 8.586], [9.32, 2.61, 10.445], [8.756, 3.938, 8.021], [3.432, 5.638, 8.469], [9.342, 2.672, 8.853], [3.248, 0.254, 10.807], [0.242, 4.976, 14.154], [6.485, 3.718, 11.018], [2.26, 7.913, 13.297], [6.905, 6.092, 12.087], [8.344, 4.319, 13.038], [1.102, 6.455, 9.84], [0.407, 1.832, 6.721], [3.043, 1.366, 8.439], [9.001, 9.326, 8.569], [4.945, 4.82, 6.34], [0.233, 7.231, 5.67], [1.519, 9.243, 12.672], [9.237, 6.753, 6.109], [3.288, 7.94, 9.984], [8.638, 3.799, 6.394], [2.546, 6.866, 9.094], [3.883, 5.871, 6.914], [1.753, 7.31, 6.196], [0.494, 6.286, 11.344], [6.842, 4.48, 12.452], [7.956, 1.165, 12.324], [9.83, 2.774, 5.894], [2.514, 5.866, 6.019], [5.71, 3.415, 8.367], [0.082, 4.761, 11.59], [1.462, 5.702, 15.008], [7.04, 8.724, 6.193], [5.768, 4.132, 13.625], [2.917, 5.084, 14.705], [8.46, 1.379, 8.375], [5.554, 2.973, 9.93], [10.145, 2.607, 12.945], [4.424, 7.41, 6.939], [0.778, 0.143, 13.147], [5.634, 8.903, 5.389], [7.948, 7.307, 11.635], [9.963, 4.194, 12.993], [9.16, 6.843, 7.732], [8.917, 5.226, 5.681], [3.813, 1.405, 9.904], [7.733, 7.406, 10.007], [3.354, 1.25, 6.87], [6.888, 8.104, 7.715], [9.604, 7.128, 11.688], [7.098, 3.296, 6.098], [4.581, 2.198, 6.359], [8.854, 0.055, 7.525], [1.717, 6.75, 12.274], [2.671, 10.118, 15.235], [1.863, 7.658, 7.816], [7.351, 8.575, 12.371], [3.859, 8.021, 13.29], [2.475, 1.202, 15.0], [8.114, 7.74, 5.446], [9.221, 1.538, 23.597], [6.845, 1.451, 18.314], [5.261, 2.656, 17.6], [6.412, 1.536, 23.647], [9.222, 5.041, 23.594], [5.745, 7.119, 18.431], [1.482, 3.287, 21.835], [3.977, 8.537, 23.598], [6.55, 8.549, 15.922], [8.092, 5.077, 19.985], [4.071, 6.658, 19.482], [0.016, 10.285, 23.223], [5.345, 4.856, 19.414], [4.201, 3.19, 19.464], [3.972, 1.543, 23.593], [5.422, 1.551, 19.808], [7.849, 1.538, 22.124], [5.679, 10.002, 18.3], [4.013, 6.786, 21.638], [2.809, 3.322, 18.022], [9.228, 8.539, 23.597], [7.865, 3.301, 18.112], [0.25, 3.278, 17.993], [3.969, 5.041, 23.598], [6.411, 5.036, 23.648], [4.007, 3.294, 21.638], [5.62, 3.04, 15.648], [5.266, 6.788, 23.224], [7.083, 8.525, 17.828], [2.601, 5.039, 22.122], [9.423, 3.285, 19.49], [9.404, 6.896, 19.58], [6.905, 5.196, 18.2], [6.732, 3.288, 21.834], [0.019, 6.788, 23.219], [2.824, 1.556, 19.989], [8.054, 8.554, 19.933], [8.117, 1.508, 19.937], [3.012, 0.094, 17.9], [9.258, 3.286, 21.64], [1.592, 4.92, 18.201], [1.51, 1.597, 18.187], [7.849, 5.038, 22.123], [4.099, 10.399, 19.533], [9.261, 10.286, 21.64], [1.162, 5.038, 23.645], [6.748, 1.468, 15.842], [9.584, 10.265, 19.372], [1.162, 1.537, 23.651], [6.418, 8.539, 23.649], [6.735, 10.287, 21.831], [5.262, 3.288, 23.221], [1.607, 7.369, 14.71], [0.115, 1.517, 19.773], [6.737, 6.789, 21.837], [5.269, 10.286, 23.222], [1.485, 10.288, 21.835], [4.012, 10.284, 21.64], [3.325, 8.537, 19.944], [9.262, 6.789, 21.637], [8.278, 6.76, 17.867], [2.604, 8.539, 22.124], [2.598, 1.538, 22.124], [1.483, 1.856, 16.07], [2.851, 4.987, 20.015], [1.488, 6.79, 21.829], [0.104, 5.26, 19.519], [0.012, 3.286, 23.224], [0.091, 8.433, 19.221], [7.854, 8.538, 22.125], [1.169, 8.536, 23.646], [8.161, 10.332, 17.875], [3.361, 3.596, 13.661], [3.934, 2.051, 14.959], [0.895, 5.724, 16.51], [5.139, 6.489, 14.791], [1.896, 1.305, 13.459], [6.198, 4.872, 16.326], [4.981, 8.993, 11.306], [2.861, 6.585, 17.957], [1.574, 8.61, 17.094], [4.82, 10.276, 16.053], [0.236, 0.09, 17.681], [10.234, 10.421, 14.329], [10.39, 0.858, 15.961], [7.888, 10.158, 14.163], [1.348, 9.584, 10.05]]}, "structure_after_r2SCAN": {"cell_angstrom": [10.5, 10.5, 29.0], "elements": "Si O Si O O O O O O Si O O Si O O O Si O O O Si O O O Si O O O O O Si O Si Si Si Si Si Si O O O O O Si Si O O O Si O O Si O Si Si O O Si O Si O O O O Si O O O O O Si O O Hf O O O O O O O O Hf Hf O Hf O O Hf O O O O O O O O O Hf Hf Hf Hf Hf Hf Hf O Hf O O O O O Hf Hf Hf Hf O O O Hf O O O Hf O O O Hf O O O O O Hf Hf O O O O Hf O Hf O O Li O O Sr O O Sr O Sr Sr O O Li Sr Sr", "tags": "001010011000010001111111000001010000111000110110110101100110010001101110211221221112112121212112221212111221111211212211222211222212122112121221111111111111111", "positions_angstrom": [[4.132, 8.754, 6.051], [2.688, 8.373, 5.349], [9.493, 1.627, 11.784], [7.721, 10.191, 6.412], [0.19, 0.467, 11.537], [3.812, 10.216, 6.659], [1.936, 1.716, 6.169], [4.028, 2.946, 10.4], [5.547, 1.259, 9.734], [5.612, 3.394, 6.763], [0.353, 2.418, 8.259], [10.269, 0.332, 6.765], [8.254, 7.881, 8.586], [9.373, 2.589, 10.433], [8.756, 3.938, 8.021], [3.432, 5.638, 8.469], [9.342, 2.672, 8.853], [3.332, 0.186, 10.741], [0.294, 4.964, 14.079], [6.622, 3.653, 10.922], [2.408, 7.803, 13.125], [7.052, 6.011, 12.029], [8.412, 4.167, 13.017], [1.092, 6.448, 9.783], [0.407, 1.832, 6.721], [3.043, 1.366, 8.439], [9.001, 9.326, 8.569], [4.945, 4.82, 6.34], [0.233, 7.231, 5.67], [1.697, 9.129, 12.437], [9.237, 6.753, 6.109], [3.313, 7.942, 9.945], [8.638, 3.799, 6.394], [2.546, 6.866, 9.094], [3.883, 5.871, 6.914], [1.753, 7.31, 6.196], [0.526, 6.243, 11.297], [6.95, 4.413, 12.364], [8.129, 1.05, 12.269], [9.83, 2.774, 5.894], [2.514, 5.866, 6.019], [5.71, 3.415, 8.367], [0.069, 4.725, 11.51], [1.574, 5.67, 14.867], [7.04, 8.724, 6.193], [5.805, 4.06, 13.45], [2.998, 5.007, 14.545], [8.46, 1.379, 8.375], [5.619, 2.921, 9.908], [10.31, 2.548, 12.882], [4.424, 7.41, 6.939], [1.035, 0.059, 12.947], [5.634, 8.903, 5.389], [8.024, 7.272, 11.611], [10.043, 4.127, 12.938], [9.16, 6.843, 7.732], [8.917, 5.226, 5.681], [3.872, 1.371, 9.884], [7.774, 7.369, 9.99], [3.354, 1.25, 6.87], [6.888, 8.104, 7.715], [9.674, 7.124, 11.672], [7.098, 3.296, 6.098], [4.581, 2.198, 6.359], [8.854, 0.055, 7.525], [1.813, 6.607, 12.171], [3.077, 9.979, 14.866], [1.863, 7.658, 7.816], [7.393, 8.534, 12.314], [4.005, 7.819, 13.129], [2.854, 1.066, 14.684], [8.114, 7.74, 5.446], [9.709, 1.398, 23.259], [7.293, 1.294, 17.998], [5.653, 2.466, 17.307], [6.9, 1.396, 23.31], [9.71, 4.901, 23.257], [6.215, 6.966, 18.127], [1.97, 3.147, 21.498], [4.466, 8.397, 23.26], [6.877, 8.392, 15.668], [8.556, 4.943, 19.641], [4.537, 6.511, 19.136], [0.504, 10.145, 22.886], [5.801, 4.706, 19.079], [4.655, 3.046, 19.142], [4.46, 1.403, 23.255], [5.887, 1.416, 19.504], [8.338, 1.398, 21.786], [6.136, 9.85, 18.021], [4.501, 6.646, 21.301], [3.253, 3.189, 17.693], [9.716, 8.399, 23.26], [8.301, 3.153, 17.789], [0.703, 3.156, 17.665], [4.457, 4.901, 23.261], [6.899, 4.896, 23.311], [4.495, 3.154, 21.3], [6.001, 2.87, 15.39], [5.754, 6.647, 22.886], [7.537, 8.381, 17.536], [3.089, 4.898, 21.784], [9.877, 3.151, 19.158], [9.877, 6.745, 19.244], [7.367, 5.065, 17.883], [7.22, 3.148, 21.497], [0.507, 6.647, 22.882], [3.287, 1.418, 19.653], [8.524, 8.414, 19.593], [8.588, 1.346, 19.592], [3.469, -0.04, 17.57], [9.746, 3.146, 21.303], [2.043, 4.785, 17.904], [1.965, 1.47, 17.886], [8.337, 4.898, 21.786], [4.553, 10.26, 19.214], [9.749, 10.146, 21.302], [1.651, 4.898, 23.308], [7.146, 1.31, 15.592], [10.032, 10.138, 19.062], [1.65, 1.396, 23.314], [6.906, 8.399, 23.312], [7.224, 10.146, 21.494], [5.75, 3.148, 22.884], [1.722, 7.331, 14.544], [0.579, 1.398, 19.46], [7.225, 6.649, 21.5], [5.757, 10.146, 22.884], [1.974, 10.148, 21.498], [4.5, 10.144, 21.303], [3.77, 8.385, 19.577], [9.75, 6.649, 21.3], [8.73, 6.627, 17.533], [3.093, 8.399, 21.786], [3.086, 1.398, 21.787], [1.887, 1.697, 15.783], [3.304, 4.87, 19.664], [1.976, 6.649, 21.492], [0.575, 5.105, 19.243], [0.5, 3.146, 22.886], [0.554, 8.293, 18.93], [8.342, 8.398, 21.787], [1.657, 8.396, 23.309], [8.617, 10.184, 17.516], [3.732, 3.612, 13.518], [4.305, 1.91, 14.655], [1.108, 5.756, 16.404], [5.22, 6.375, 14.83], [2.175, 1.204, 13.187], [6.576, 4.7, 16.051], [5.058, 8.957, 11.286], [3.436, 6.379, 17.512], [1.997, 8.478, 16.874], [5.186, 10.136, 15.802], [0.69, -0.051, 17.4], [10.54, 10.334, 14.158], [10.755, 0.766, 15.751], [8.213, 9.987, 14.097], [1.433, 9.596, 9.884]]}, "run_times": ["melt and quench of 2 cells with the learned potential PET-MAD, 64 runs (159 atoms): 2,457 to 6,247 s each on 4 vCPUs (AMD EPYC, Intel Xeon).", "r²SCAN relaxation, 128 runs (159 atoms): 148 to 805 s each on 16 vCPUs (AMD EPYC, Intel Xeon).", "HSE06 single point, 4 runs (159 atoms): 485 to 818 s each on 16 vCPUs (AMD EPYC, Intel Xeon)."]}